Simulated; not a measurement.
{"material": "amorphous Si₀.₈Ta₀.₂O₂.₁ on InGaAs₂", "family": "amorphous insulators on silicon, germanium and other cubic channels", "design": {"channel": "InGaAs2", "host": "Si", "guest": "Ta", "share": 0.2, "nitrogen": 0}, "what": "one cell of amorphous Si₀.₈Ta₀.₂O₂.₁", "formula": "Ta8O84Si32", "method": "Quenched from the melt with the learned potential PET-MAD, which also gave the vibrations, and relaxed with its cell in r²SCAN (our DFT code). The gap with vibrations is from one snapshot, so its difference from the gap at rest is noisy. A gap is at Γ. It passes over one filled level for every 20 anions, and up to as many empty ones that are spread over fewer than ten atoms. The optical permittivity is from r²SCAN in VASP.", "check_against_measurements": {"summary": "This method failed its check, against internal photoemission from one group on 12 channels and photoemission from seven groups on silicon. Between channels, a change in the insulator's conduction edge over the channel's valence edge was 0.68 eV off (root mean square), where 0.5 was allowed and predicting no change gives 0.70. A change of insulator was 0.69 eV off for electrons, against 0.64, and 0.87 for holes, against 0.92. Without silica, both were about twice as far off as predicting no change. Against internal photoemission, the conduction edges of insulators other than silica lay 0.5 eV too low on silicon, on average, and 0.5 eV too high on germanium. Barriers for holes were 0.7 eV too high on average, and Al₂O₃'s and HfO₂'s on silicon 0.9 to 2.3 eV too high. Nine of the alloy channels weren't compared, SiGe among them. The channel's gap, which the barrier for electrons subtracts, is unchecked, as are the density, the permittivity and the bonds.", "properties": {}}, "caveats": ["By our own rule, a cell is partly crystallised if its cations' strongest Bragg peak is over half a perfect crystal's. Glassy ones have 0.15 to 0.4 of it, and some lie between.", "The hybrid's gaps of these glasses can miss those of real films by about 2 eV either way. Silica's is 9.9 eV against a measured 8.9 (Afanas'ev and Stesmans, 2000)."], "quench_ps": 13.8, "partly_crystallised": false, "density_g_cm3": 3.104, "optical_permittivity_zz": 2.346, "gap_ev": {"r2scan": 4.8, "hse06": 6.04, "dielectric_dependent_pbe0": 8.652, "dielectric_dependent_pbe0_with_vibrations": 8.349}, "cations": {"Si": {"anions_around": 4.0, "median_bond_angstrom": 1.619}, "Ta": {"anions_around": 5.125, "median_bond_angstrom": 1.912}}, "largest_force_left_ev_angstrom": 0.042, "structure_from_learned_potential": {"lattice_angstrom": [[12.403, 0.0, 0.0], [0.0, 12.403, 0.0], [0.0, 0.0, 12.403]], "sites_fractional": [["Si", 0.9147, 0.5862, 0.4005], ["O", 0.5868, 0.2334, 0.5812], ["O", 0.6322, 0.6422, 0.7299], ["O", 0.0309, 0.0638, 0.835], ["Ta", 0.3688, 0.3844, 0.7086], ["Si", 0.6134, 0.6467, 0.8582], ["O", 0.7462, 0.9714, 0.8756], ["O", 0.226, 0.4828, 0.0502], ["Si", 0.6387, 0.2491, 0.0652], ["Si", 0.2899, 0.2526, 0.2244], ["Ta", 0.3006, 0.1778, 0.8519], ["O", 0.8922, 0.1691, 0.1833], ["O", 0.0656, 0.8442, 0.3697], ["O", 0.5488, 0.5349, 0.1205], ["O", 0.9705, 0.3181, 0.5542], ["Si", 0.876, 0.4082, 0.5799], ["Si", 0.8519, 0.8482, 0.6025], ["O", 0.0635, 0.477, 0.8427], ["Si", 0.7642, 0.9278, 0.9973], ["Ta", 0.3617, 0.7704, 0.1696], ["O", 0.8755, 0.8967, 0.4862], ["Ta", 0.2631, 0.3382, 0.0286], ["O", 0.2998, 0.5266, 0.7478], ["O", 0.1892, 0.2241, 0.9491], ["O", 0.3871, 0.8122, 0.0217], ["O", 0.705, 0.2595, 0.4028], ["O", 0.762, 0.2466, 0.0253], ["O", 0.9084, 0.5779, 0.067], ["O", 0.5312, 0.166, 0.3392], ["O", 0.8633, 0.7023, 0.4158], ["O", 0.2764, 0.5222, 0.2584], ["O", 0.7108, 0.6774, 0.1429], ["O", 0.1053, 0.5425, 0.5981], ["Si", 0.9576, 0.6135, 0.1849], ["O", 0.7409, 0.7789, 0.6098], ["O", 0.3433, 0.2285, 0.7167], ["O", 0.2996, 0.9051, 0.204], ["O", 0.5092, 0.7268, 0.1898], ["O", 0.1204, 0.6924, 0.757], ["Si", 0.5782, 0.1088, 0.6225], ["Ta", 0.4331, 0.916, 0.6733], ["O", 0.0958, 0.1179, 0.6486], ["O", 0.57, 0.3461, 0.0108], ["O", 0.8995, 0.5401, 0.2788], ["Si", 0.9553, 0.4084, 0.8116], ["Si", 0.857, 0.4638, 0.0324], ["O", 0.3735, 0.2899, 0.1242], ["Si", 0.1157, 0.0271, 0.7431], ["Si", 0.6525, 0.1949, 0.302], ["Ta", 0.9292, 0.8343, 0.3457], ["O", 0.8722, 0.43, 0.9062], ["O", 0.3778, 0.162, 0.4811], ["O", 0.5496, 0.0383, 0.5127], ["O", 0.4175, 0.9948, 0.3474], ["O", 0.686, 0.0716, 0.683], ["Si", 0.5687, 0.5493, 0.4288], ["O", 0.5292, 0.7424, 0.8823], ["O", 0.9904, 0.2805, 0.7909], ["Si", 0.6034, 0.472, 0.0195], ["Si", 0.7797, 0.0286, 0.7626], ["O", 0.3801, 0.8645, 0.8074], ["O", 0.7938, 0.0227, 0.0794], ["O", 0.9081, 0.4532, 0.6989], ["O", 0.1381, 0.7453, 0.5577], ["Si", 0.2067, 0.5628, 0.1547], ["Si", 0.4681, 0.088, 0.4221], ["O", 0.9135, 0.367, 0.1009], ["Si", 0.49, 0.0571, 0.015], ["Si", 0.8823, 0.2424, 0.0765], ["O", 0.6005, 0.6366, 0.5204], ["O", 0.6256, 0.586, 0.3156], ["O", 0.8496, 0.9457, 0.6925], ["O", 0.5921, 0.1344, 0.026], ["O", 0.0456, 0.6014, 0.4117], ["O", 0.7298, 0.4709, 0.0491], ["O", 0.2566, 0.6768, 0.1156], ["O", 0.2884, 0.1227, 0.2374], ["Si", 0.9541, 0.167, 0.8545], ["Si", 0.6283, 0.7158, 0.6207], ["O", 0.1074, 0.9042, 0.7062], ["O", 0.72, 0.0877, 0.2726], ["O", 0.7619, 0.3483, 0.5863], ["O", 0.846, 0.8219, 0.011], ["O", 0.9423, 0.7372, 0.2149], ["Si", 0.5991, 0.6313, 0.1956], ["O", 0.1885, 0.2576, 0.493], ["Si", 0.3291, 0.5925, 0.3578], ["Si", 0.7393, 0.7448, 0.0348], ["O", 0.9499, 0.7713, 0.6496], ["Si", 0.1341, 0.6288, 0.4998], ["O", 0.5045, 0.4077, 0.7218], ["Si", 0.362, 0.0154, 0.2309], ["O", 0.6392, 0.2674, 0.1947], ["O", 0.327, 0.9221, 0.5838], ["O", 0.6613, 0.8537, 0.0374], ["O", 0.5123, 0.9563, 0.9376], ["Si", 0.8269, 0.0557, 0.2028], ["O", 0.3993, 0.1258, 0.9487], ["O", 0.8901, 0.9622, 0.2615], ["Si", 0.6596, 0.3194, 0.5108], ["O", 0.5337, 0.8076, 0.6309], ["O", 0.3364, 0.3432, 0.8865], ["O", 0.7221, 0.6735, 0.9264], ["O", 0.4416, 0.5446, 0.4002], ["Ta", 0.0992, 0.2657, 0.6114], ["O", 0.4496, 0.029, 0.1346], ["O", 0.2509, 0.5923, 0.461], ["O", 0.0824, 0.5744, 0.1784], ["Si", 0.4527, 0.8412, 0.9153], ["O", 0.8412, 0.1383, 0.7985], ["O", 0.2328, 0.0531, 0.7957], ["Si", 0.3177, 0.2769, 0.4665], ["O", 0.1831, 0.2947, 0.1611], ["O", 0.3395, 0.7134, 0.3125], ["O", 0.3195, 0.3077, 0.3388], ["O", 0.8731, 0.4995, 0.4896], ["Ta", 0.1525, 0.5442, 0.7391], ["O", 0.4835, 0.0626, 0.7014], ["O", 0.3575, 0.3675, 0.5509], ["Si", 0.0777, 0.7834, 0.6672], ["O", 0.5728, 0.5325, 0.9079], ["O", 0.1688, 0.3663, 0.6945], ["O", 0.9555, 0.1936, 0.9804], ["O", 0.6005, 0.4288, 0.4712]]}, "structure_after_r2scan": {"lattice_angstrom": [[13.231, 0.223, -0.253], [0.223, 12.274, -0.11], [-0.253, -0.11, 12.164]], "sites_fractional": [["Si", 0.9452, 0.5769, 0.3973], ["O", 0.6086, 0.2523, 0.5829], ["O", 0.6321, 0.6502, 0.7196], ["O", 0.027, 0.0553, 0.8498], ["Ta", 0.3518, 0.362, 0.7321], ["Si", 0.6085, 0.6504, 0.8478], ["O", 0.7412, 0.9759, 0.8795], ["O", 0.2099, 0.4877, 0.0507], ["Si", 0.6363, 0.2452, 0.0529], ["Si", 0.2944, 0.2586, 0.2324], ["Ta", 0.282, 0.1605, 0.8689], ["O", 0.8734, 0.1736, 0.1978], ["O", 0.0559, 0.8455, 0.3734], ["O", 0.5579, 0.5346, 0.1014], ["O", 0.9752, 0.2923, 0.5512], ["Si", 0.8932, 0.3961, 0.5703], ["Si", 0.8499, 0.8366, 0.6063], ["O", 0.0626, 0.4651, 0.8501], ["Si", 0.7569, 0.9307, 0.0027], ["Ta", 0.3643, 0.7737, 0.1503], ["O", 0.8721, 0.89, 0.4918], ["Ta", 0.2491, 0.341, 0.0375], ["O", 0.2857, 0.5067, 0.772], ["O", 0.1805, 0.2196, 0.9603], ["O", 0.3777, 0.8161, 0.9975], ["O", 0.6991, 0.2748, 0.392], ["O", 0.7541, 0.2387, 0.0246], ["O", 0.904, 0.5762, 0.0626], ["O", 0.5334, 0.1769, 0.3418], ["O", 0.8904, 0.6918, 0.4204], ["O", 0.2651, 0.5392, 0.2588], ["O", 0.6995, 0.6815, 0.1449], ["O", 0.1361, 0.5332, 0.5931], ["Si", 0.9607, 0.6194, 0.1766], ["O", 0.7486, 0.7646, 0.6001], ["O", 0.3079, 0.2075, 0.7276], ["O", 0.3209, 0.9153, 0.1927], ["O", 0.5035, 0.7279, 0.1647], ["O", 0.1094, 0.675, 0.7633], ["Si", 0.5923, 0.13, 0.6273], ["Ta", 0.4599, 0.944, 0.6639], ["O", 0.0981, 0.1024, 0.6626], ["O", 0.5789, 0.3465, 0.9921], ["O", 0.9279, 0.5358, 0.2709], ["Si", 0.9608, 0.4005, 0.8144], ["Si", 0.8518, 0.4637, 0.026], ["O", 0.3631, 0.3082, 0.1335], ["Si", 0.1083, 0.0134, 0.7624], ["Si", 0.6444, 0.2, 0.2984], ["Ta", 0.9277, 0.8324, 0.3507], ["O", 0.8753, 0.4297, 0.8994], ["O", 0.3902, 0.167, 0.4826], ["O", 0.5619, 0.0534, 0.5174], ["O", 0.4398, 0.9977, 0.347], ["O", 0.6927, 0.0799, 0.6866], ["Si", 0.5588, 0.5601, 0.4239], ["O", 0.5196, 0.7389, 0.8729], ["O", 0.9881, 0.2692, 0.8056], ["Si", 0.6117, 0.4716, 0.9999], ["Si", 0.7796, 0.027, 0.767], ["O", 0.3928, 0.8804, 0.782], ["O", 0.7879, 0.0247, 0.0877], ["O", 0.9255, 0.4424, 0.6926], ["O", 0.1256, 0.7424, 0.566], ["Si", 0.1999, 0.5809, 0.1494], ["Si", 0.4793, 0.0967, 0.4239], ["O", 0.8955, 0.3645, 0.1027], ["Si", 0.4927, 0.0558, 0.0114], ["Si", 0.8667, 0.2383, 0.083], ["O", 0.5884, 0.6579, 0.5091], ["O", 0.6065, 0.5896, 0.307], ["O", 0.8382, 0.9332, 0.6999], ["O", 0.5862, 0.1342, 0.008], ["O", 0.0675, 0.5924, 0.4077], ["O", 0.7313, 0.4747, 0.0301], ["O", 0.2566, 0.6851, 0.1036], ["O", 0.3141, 0.1285, 0.2365], ["Si", 0.9508, 0.1592, 0.866], ["Si", 0.6343, 0.7276, 0.6128], ["O", 0.0953, 0.8904, 0.7228], ["O", 0.7117, 0.0897, 0.278], ["O", 0.7773, 0.3607, 0.5694], ["O", 0.8291, 0.8178, 0.0164], ["O", 0.929, 0.7411, 0.2124], ["Si", 0.5925, 0.6337, 0.1829], ["O", 0.1953, 0.2339, 0.4968], ["Si", 0.3308, 0.6067, 0.3549], ["Si", 0.726, 0.7499, 0.0375], ["O", 0.946, 0.7618, 0.6569], ["Si", 0.1477, 0.6288, 0.5014], ["O", 0.4805, 0.3644, 0.7511], ["Si", 0.3857, 0.0199, 0.228], ["O", 0.6271, 0.2637, 0.1842], ["O", 0.3679, 0.9484, 0.5601], ["O", 0.6578, 0.8654, 0.0414], ["O", 0.5108, 0.9525, 0.932], ["Si", 0.8158, 0.0592, 0.215], ["O", 0.3894, 0.1157, 0.9602], ["O", 0.8789, 0.9655, 0.276], ["Si", 0.6696, 0.3353, 0.5064], ["O", 0.5621, 0.8359, 0.6324], ["O", 0.3209, 0.328, 0.8995], ["O", 0.7062, 0.6806, 0.9251], ["O", 0.4372, 0.5494, 0.3992], ["Ta", 0.1027, 0.2442, 0.6076], ["O", 0.4713, 0.0301, 0.1375], ["O", 0.261, 0.6234, 0.4597], ["O", 0.0826, 0.6061, 0.1625], ["Si", 0.4484, 0.8439, 0.8985], ["O", 0.8469, 0.13, 0.8022], ["O", 0.2182, 0.0316, 0.8227], ["Si", 0.3126, 0.271, 0.477], ["O", 0.1866, 0.2902, 0.17], ["O", 0.3528, 0.7202, 0.2977], ["O", 0.3112, 0.3153, 0.3518], ["O", 0.9099, 0.4846, 0.4797], ["Ta", 0.1483, 0.5259, 0.7454], ["O", 0.5007, 0.0936, 0.7035], ["O", 0.3389, 0.3603, 0.5709], ["Si", 0.0663, 0.7705, 0.6771], ["O", 0.5792, 0.5304, 0.8856], ["O", 0.151, 0.3525, 0.6966], ["O", 0.942, 0.1826, 0.9951], ["O", 0.6039, 0.4456, 0.4757]]}, "run_times": ["r²SCAN and HSE06 on the channel's crystal in our DFT code (8 atoms): 279 s on 16 vCPUs (AMD EPYC).", "melt, quench and vibrations of the glass with PET-MAD, 6 runs (124 atoms): 1,035 to 2,204 s each on 4 vCPUs (AMD EPYC, Intel Xeon).", "r²SCAN relaxation of the glass in our DFT code, 6 runs (124 atoms): 179 to 843 s each on 16 vCPUs (AMD EPYC).", "levels of the glass in our DFT code, once with HSE06 and twice with dielectric-dependent PBE0, 6 runs (124 atoms): 319 to 1,192 s each on 16 vCPUs (AMD EPYC, Intel Xeon).", "melt and quench of the insulator on the channel with PET-MAD, 10 runs (255 atoms): 562 to 2,476 s each on 16 vCPUs (AMD EPYC, Intel Xeon).", "r²SCAN relaxation of the stack in our DFT code, 10 runs (255 atoms): 266 to 487 s each on 16 vCPUs (AMD EPYC, Intel Xeon)."]}